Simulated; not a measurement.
{"formula": "LiAlH4", "space_group": "P2_1/c", "property": "lattice thermal conductivity", "of": {"temperature_K": 300}, "method": {"name": "the phonons' Boltzmann equation with three-phonon, four-phonon and isotope scattering, and wave-like tunnelling between branches, on forces from r²SCAN", "program": "The DFT code, phono3py 4.13 and FourPhonon 1.3, with our own scripts for the force constants", "known_error": "In our tests near 300 K, some in PBEsol, crystals that were too anharmonic for this method or had imaginary modes came out at 0.3 to 4 times the measured value."}, "notes": ["An element's sites are numbered in the order in which the structure lists them.", "Wavevectors q are in the reciprocal axes of the conventional cell.", "The remaining notes are on the crystal's structure and ground state.", "A real form can lie above another if it is made at high pressure or temperature. DFT can also misrank two forms, as r²SCAN puts rutile above anatase, and hcp Co above bcc.", "The gap in r²SCAN is typically 20 to 30% too narrow, by our tests."], "caution": "Some of these results are doubtful; see the notes after them.", "structure": {"cell": {"a": 4.81, "b": 7.787, "c": 7.768, "beta": 112.1}, "sites": [["Li", "4e", 0.0745, 0.0357, 0.3263], ["Al", "4e", 0.3586, 0.7017, 0.5684], ["H", "4e", 0.1424, 0.6287, 0.0222], ["H", "4e", 0.2571, 0.5817, 0.3857], ["H", "4e", 0.2982, 0.2365, 0.373], ["H", "4e", 0.3217, 0.599, 0.7391]], "relaxed_in": "r²SCAN", "starting_structure": "a measured one, of the deuterated compound, from the Crystallography Open Database"}, "values": {"conductivity_W_per_m_K": null}, "ground_state": {"method": "r²SCAN", "program": "dft", "energy_above_hull_meV_per_atom": 28, "magnetic_order": "none"}, "notes_on_the_results": {"notes": ["The conductivity isn't settled, since the calculation gives its phonons a mean width of 11.3% of their frequencies, which is too wide for the method, whose limit is 8%. That width may be the method's error, since the crystal has stiff bonds, with phonons up to 1927 cm⁻¹, and where such bonds swing, as in a molecular ion, this method can overstate four-phonon scattering. Without four-phonon scattering, whose calculated rates are unsure once they are so high, the mean width would be 5.7%. The fitted force constants give no imaginary phonon.", "The solution itself came to 1.64 W/(m K), as a mean over directions. That and the figures below may be far off, and count as no values. In our tests, crystals that were too anharmonic mostly came out at 0.4 to 0.9 times their measured conductivities, but CuI at 4 times. The force constants were fitted to the forces in 70 randomly displaced supercells, with Born charges found by perturbation theory with r²SCAN.", "By direction, the solution came to 1.73 W/(m K) along a, 1.21 along b and 2.08 along c, and its principal values are 1.21, 1.62 and 2.08. The lowest lies along b.", "The heat capacity is 1.90 MJ/(m³ K). In displacements as large as classical thermal motion's, the cubic forces are 22% of the harmonic ones. The strongest bonds set that figure, which says little of a loosely held atom. Over all the modes, most of which carry little heat, the phonons' widths are on average 11.3% of their frequencies, and would be 5.7% without four-phonon scattering. Four-phonon collisions make 36% of the scattering of those that carry the heat.", "Half of the heat is carried by phonons below 60 cm⁻¹, and nine tenths below 155, in a spectrum that reaches 1927 and whose widest gap runs from 997 to 1702. Half is carried by free paths of over 9.6 nm, in modes that hold 0.72% of the heat capacity. Half is carried by phonons that are faster than 3.1 km/s, and half by those that live longer than 3.2 ps. These medians follow whichever modes still carry the heat, so more scattering can raise them.", "By frequency, in steps of 50 cm⁻¹ from zero, the shares of the heat are 34, 42, 13, 3, 2 and 2%, with 4% above 300. By branch, counted from the lowest at each wavevector, the first 6 carry 16, 28, 30, 4, 3 and 2%, and the other 66 together 17%.", "These are the 8 modes with the largest shares of the heat on this mesh of 225 wavevectors, each with its number of equivalent wavevectors, its frequency, speed and lifetime, and their joint share: branch 3 at q = (0, 0, 1/5), ×2, 52 cm⁻¹, 5.7 km/s, 7.7 ps, 5.9%; branch 3 at q = (1/9, 0, 0), ×2, 44 cm⁻¹, 5.2 km/s, 9.4 ps, 5.3%; branch 2 at q = (1/9, 0, 0), ×2, 28 cm⁻¹, 3.2 km/s, 16 ps, 3.6%; branch 3 at q = (1/9, 0, −1/5), ×2, 60 cm⁻¹, 5.8 km/s, 4.3 ps, 3.4%; branch 2 at q = (1/9, 1/5, 0), ×4, 41 cm⁻¹, 3.3 km/s, 8.0 ps, 3.4%; branch 3 at q = (0, 1/5, 1/5), ×4, 70 cm⁻¹, 4.9 km/s, 3.3 ps, 3.1%; branch 1 at q = (0, 0, 1/5), ×2, 32 cm⁻¹, 3.2 km/s, 10 ps, 2.7%; branch 3 at q = (1/9, 1/5, 0), ×4, 61 cm⁻¹, 4.3 km/s, 3.3 ps, 2.4%. The modes nearest Γ also stand for the longer waves that the mesh misses, so their shares, and those of the lowest frequencies, depend on the mesh. The four-phonon rates are sampled at random, so the lifetime and share of a mode that is scattered mostly that way can be far off.", "It would be 51% higher without four-phonon scattering, the same with one isotope of each element, and the same by relaxation times, which treat every collision as resisting the flow. Tunnelling between modes gives 35% of it, or 0.57 W/(m K), which is left out of the shares of the heat above. Our own correction for the longest sound waves, which phono3py's mesh samples poorly, gives 12% of the conductivity. In grains of 100 nm, whose walls scatter every phonon, it is 1.48 W/(m K), or 90% as much. That includes 0.57 W/(m K) of tunnelling, which was calculated again with the walls' scattering added to the modes' widths. Of the heat in those grains, tunnelling aside, half is carried below 66 cm⁻¹ and nine tenths below 167, and the lowest three branches carry 70%. With tunnelling, the conductivity within such a grain is 1.55 W/(m K) along a, 1.12 along b and 1.89 along c. Tunnelling isn't calculated again for the mean values without four-phonon scattering and with one isotope of each element, but is held at 0.57 W/(m K).", "By the fitted force constants, the lowest optical mode at Γ is 104 cm⁻¹, with 75% of its kinetic energy on Al, 13% on H and 12% on Li; and the lowest mode of the waves that double the cell, at q = (1/2, 0, 0), is 41 cm⁻¹, with 52% of its kinetic energy on Al and 42% on H (20% on H2 and 17% on H4). A mode can be low because its atoms are heavy, so these shares needn't show which atom is held most loosely.", "At 300 K its phonons are strongly damped. Heat then also shifts their frequencies, which is left out, and can change the value by a third or more. The widths and the four-phonon share may be too high, and the conductivity too low, since the crystal has stiff bonds, with phonons up to 1927 cm⁻¹, and where such bonds swing, as in a molecular ion, this method can overstate four-phonon scattering. Hydrogen's zero-point motion is large, and its effect on the force constants is left out. In our test, r²SCAN gave LiH 1.5 times its measured conductivity, and NaH 3 times a pressed pellet's.", "In its harmonic spectrum, by frozen waves, a mode at Γ or on the zone's boundary is too soft, beside the calculation's noise, to be sure of its frequency or that it's real.", "The remaining notes are on the crystal's structure and ground state.", "The crystal lies 28 meV per atom above another structure of this formula, one from our own calculations in space group P2_1/c too but with its atoms arranged differently."]}, "run_times": {"this_property": ["Drawing of randomly displaced supercells: 3 s on 4 vCPUs (AMD EPYC).", "r²SCAN single point, 74 runs: from 6 s (72 atoms, 2×2×2 k-mesh) to 14 s (120 atoms, 12 k-points) on 16 vCPUs (AMD EPYC), summing to 11 min.", "r²SCAN DFPT permittivity and Born charges with their ground state (24 atoms, 45 k-points, further k-points of its own for the field's response): 9 s on 16 vCPUs (AMD EPYC).", "phono3py and FourPhonon, phonon Boltzmann transport with three-phonon scattering and randomly sampled four-phonon processes, after a fit of force constants to given forces (24 atoms, 225 three-phonon q-points): 4.6 min on 16 vCPUs (Intel Xeon).", "Together these used 4.2 vCPU-hours."]}}